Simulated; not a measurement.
{"formula": "BiTi8O7", "space_group": "Cmmm", "property": "phonon-limited electrical resistivity", "method": {"name": "An attempt at harmonic phonons and their coupling to each spin's electrons by linear response in PBEsol, without spin–orbit coupling, and then at the Boltzmann equation with the spins held as they came out, whose result our own script scales to the converged plasma energies", "program": "dft"}, "notes": ["Magnons and disorder of the spins are left out. They add to the resistivity and mix the two spins' currents, the more so the nearer the ordering temperature is, which isn't calculated here. Spin–orbit coupling, which mixes the spins, is left out too, and may matter with Bi.", "These numbers are for spins that are held in order, which can itself make directions differ. If the real crystal orders only below 300 K, or not at all, then at 300 K its current isn't polarised, and any disordered moments may scatter more than the phonons do.", "It's in PBEsol since we don't run r²SCAN's linear response on magnets.", "The remaining notes are on the crystal's structure and ground state.", "Without a U, r²SCAN can turn an insulating oxide or halide with moments into a metal."], "caution": "Some of these results are doubtful; see the notes after them.", "structure": {"cell": {"a": 7.791, "b": 16.871, "c": 3.021}, "sites": [["Bi", "2a", 0, 0, 0], ["Ti", "4h", 0.328, 0, 0.5], ["Ti", "4j", 0, 0.2957, 0.5], ["Ti", "8p", 0.184, 0.1713, 0], ["O", "2b", 0.5, 0, 0], ["O", "4j", 0, 0.1778, 0.5], ["O", "8q", 0.1777, 0.3795, 0.5]], "relaxed_in": "r²SCAN", "starting_structure": "a calculated one from the Materials Project"}, "values": {"resistivity_300K_microohm_cm": null}, "ground_state": {"method": "r²SCAN", "program": "dft", "energy_above_hull_meV_per_atom": 28, "magnetic_order": "ferromagnetic", "kind_of_order_is_decided_in_this_method": false}, "notes_on_the_results": {"notes": ["No value is given. PBEsol loses or turns 67% of its moments, so the response would be of another state than the ground state's. Either state may be the real one.", "Its moments change by 100% with the smearing and k-points of the linear response, so they are too fragile for it. The run's numbers follow all the same. They may be far off.", "The DFT code relaxed the crystal again in PBEsol, starting from the ground state's magnetic order, where its volume is 2.3% smaller. The moments within its atoms' spheres are 66% below the ground state's, and its net moment is 0.31 μB per formula unit, against the ground state's 0.89. Linear response gave its harmonic phonons and their coupling to each spin's electrons, on a mesh that stands for a supercell 12 Å wide.", "With the spins held as they came out, the Boltzmann equation gives a perfect crystal 127 μΩ cm from phonons at 300 K, as the inverse of its mean conductivity. It is 118 along a, 405 along b and 79.1 along c. The mean free path, weighted by the current, is 2.13 nm. That is so short that a real crystal's resistivity would begin to saturate.", "Carriers, in PBEsol: those of each spin have a plasma energy of 1.75 eV and 0.31 states per eV per atom, with λ = 0.74 and λ_tr = 0.87. λ_tr counts each collision by how much it turns the current.", "The two spins conduct alike along every direction, so the current isn't polarised.", "By Drude's formula, the resistivity is scaled from the plasma energies on the Fermi surface's mesh to the converged ones. On half as many points along each axis of that mesh, it differs by up to 12%. For a spin that carries much of the current, the density of states on the mesh for the Fermi surface is 7% above the converged one, so λ is probably about as much too high. The phonons' own mesh wasn't refined. At q = (0, 1, 0), q = (0, 1, 0.5), q = (0.5, 0.5, 0) and q = (0.5, 0.5, 0.5) in the reciprocal axes of the cell that is given, where a distortion would double the primitive cell, the phonons are merely interpolated, so an instability there could be missed.", "The remaining notes are on the crystal's structure and ground state.", "The magnetic order is undecided, since the lowest states are too close to rank with confidence. DFT often gives a metal weak moments that the real one lacks, so this one's may not be real."], "on_the_method": {"known_error": "It leaves out magnons and disorder of the spins, and in our tests it gave 0.24 to 0.79 times the measured resistivities of seven magnets that are ordered at 300 K, and Fe's current a polarisation of 21%, against 77% measured in a film (arXiv:2412.20531). Those runs had passed the checks that this one failed."}}, "run_times": {"this_property": ["PBEsol single point (16 atoms, 48 k-points, spin-polarised): 23 s on 4 vCPUs (Intel Xeon).", "PBEsol single point (16 atoms, 480 k-points, spin-polarised): 38 s on 16 vCPUs (Intel Xeon).", "PBEsol relaxation (16 atoms, 180 k-points, spin-polarised, 7 steps): 27 s on 16 vCPUs (Intel Xeon).", "PBEsol DFPT electron–phonon coupling with its ground state and Boltzmann resistivity (16 atoms, 324 k-points, 12-point q-mesh, 6,144-point fine k- and q-mesh, spin-polarised): 15 h on 60 vCPUs (Intel Xeon).", "Together these used 872 vCPU-hours."]}}